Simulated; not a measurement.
{"formula": "SrPd4Sn12", "space_group": "Im-3", "property": "relaxed structure and formation energy", "method": {"name": "r²SCAN", "program": "dft", "known_error": "On alloys and other crystals with few anions or none in our tests, it missed measured formation enthalpies by 0.05 eV per atom and volumes by 1.5% on average. Its competing phases and elements may have used any of our builds. Put on one zero, their energies agreed within 0.13 meV per atom in nine of ten, but about one magnetic run in fifty ended in another state."}, "notes": ["A learned potential took the relaxation's first steps, and DFT finished it. No distortion of lower symmetry was looked for, except any that an order of spins or orbitals brings, so the crystal may be unstable against one.", "The values with spin–orbit coupling rest on a further run, with no atom moved. All the others leave it out.", "The hull is built from a list of measured and predicted phases of these elements, in the same method. Most of those were relaxed by a learned potential and then loosely by DFT, which in a few left the potential's cell as it was.", "In our tests the cohesive energies of 22 transition metals missed by 0.4 eV per atom on average, and a compound carries its elements' errors in proportion.", "The states at the Fermi level are averaged over about 0.1 eV.", "The formation energy is relative to fcc Sr (ferromagnetic in r²SCAN, unlike the real metal; the moments lower that metal by about 8 meV per Sr atom), fcc Pd (ferromagnetic in r²SCAN, unlike the real metal; the moments lower that metal by about 10 meV per Pd atom) and grey Sn.", "Our list of phases has no other structure of this formula, so none was compared.", "r²SCAN puts grey tin, the reference for Sn, about 0.1 eV per atom too far below white tin, the metal (against the real difference in Mehl et al., arXiv:2010.07168). So a metal's formation energy can be about 0.1 eV too high for each Sn atom, as our fit to measured intermetallics also finds, with a wide scatter. That changes its energy above the hull only where elemental Sn is a competing phase."], "structure": {"cell": {"a": 9.481}, "sites": [["Sr", "2a", 0, 0, 0], ["Pd", "8c", 0.25, 0.25, 0.25], ["Sn", "24g", 0, 0.1604, 0.3455]], "relaxed_in": "r²SCAN", "before_relaxation": {"source": "a calculated one from the Alexandria database", "space_group": "Im-3", "cell": {"a": 9.549}, "sites": [["Sr", "2a", 0, 0, 0], ["Pd", "8c", 0.25, 0.25, 0.25], ["Sn", "24g", 0, 0.16, 0.3451]]}}, "values": {"formation_energy_eV_per_atom": -0.32, "energy_above_hull_meV_per_atom": 32, "cohesive_energy_eV_per_atom": 3.69, "band_gap_eV": 0.0, "states_at_fermi_level_per_eV_per_atom": 0.43, "unenhanced_sommerfeld_coefficient_mJ_per_K2_per_mol_of_atoms": 1.02, "density_g_per_cm3": 7.55, "volume_Å3_per_atom": 25.07, "magnetic_order": "none", "formation_energy_with_spin_orbit_eV_per_atom": -0.319, "band_gap_with_spin_orbit_eV": 0.0, "states_at_fermi_level_with_spin_orbit_per_eV_per_atom": 0.44, "dimensions_of_bonding": 3, "is_polar": false, "nearest_neighbours_Å": {"Pd–Sn": 2.68, "Sr–Sn": 3.61}, "neighbours": {"Sr": "12 Sn at 3.61 Å", "Pd": "6 Sn at 2.68 Å [octahedron, angles 83 to 97°]", "Sn": "2 Pd at 2.68 Å, 2 Sn at 2.93 and 3.04 Å and 1 Sr at 3.61 Å [4 more Sn at 3.54 Å]"}, "lowest_mixture_of_other_formulas": [{"formula": "PdSn2", "space_group": "Fm-3m", "share_of_atoms": 0.529, "formation_energy_eV_per_atom": -0.338, "structure_is_by_analogy": true}, {"formula": "SrPdSn3", "space_group": "I4mm", "share_of_atoms": 0.294, "formation_energy_eV_per_atom": -0.591, "structure_is_from": "the Materials Project"}, {"formula": "Sn", "share_of_atoms": 0.176}], "energy_above_that_mixture_meV_per_atom": 32}, "notes_on_the_results": {"notes": ["The PdSn₂ in the mixture lies 7 meV per atom below a measured form, which is in space group I4_1/acd (COD 1536200).", "The relaxed crystal is itself among the listed phases, one from Alexandria.", "No moments survive from a start with parallel spins."]}, "run_times": {"relaxation_and_ground_state": ["The learned potential PET-MAD, first guess at the structure, which DFT may not use (17 atoms): 14 s on 4 vCPUs (AMD EPYC).", "r²SCAN single point, 3 runs (17 atoms): from 11 s (3×3×3 k-mesh, spin-polarised) to 18 s (6×6×6 k-mesh) on 4 vCPUs, summing to 40 s.", "r²SCAN single point (17 atoms, 5×5×5 k-mesh, spin-polarised, light settings): 8 s on 16 vCPUs (Intel Xeon).", "r²SCAN relaxation (17 atoms, 5×5×5 k-mesh, 4 steps): 6 s on 16 vCPUs (Intel Xeon).", "r²SCAN single point with band energies (17 atoms, 5×5×5 k-mesh, bands at 35 k-points): 29 s on 4 vCPUs (AMD EPYC 9R45).", "r²SCAN single point with density of states (17 atoms, 4×4×4 k-mesh, 8×8×8 k-mesh for the density of states): 32 s on 4 vCPUs (Intel Xeon 6975P-C).", "r²SCAN+SOC single point with density of states (17 atoms, 4×4×4 k-mesh, 8×8×8 k-mesh for the density of states): 28 s on 16 vCPUs (AMD EPYC).", "Together these used 19 vCPU-minutes."]}}